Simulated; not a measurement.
{"material": "amorphous SiO₂/largely crystalline HfO₂ with an oxide layer of 50% Ca and 50% Na", "family": "dipole layers between amorphous silica and largely crystalline hafnia", "design": {"dopant": "Na", "codopant": "Ca", "share": 50}, "added_cations_1e14_per_cm2": {"Ca": 3.63, "Na": 3.63}, "method": "Learned potentials made this structure. NEP89 quenched the two films, and PET-MAD relaxed them, and then, with every mass set to 25 u, melted the middle of the stack at 5000 K, held it at 3200 K for 4.5 ps, cooled it to 1400 K in 9 ps and then to 100 K, and relaxed it. r²SCAN at 500 eV (PAW, Γ point, dipole correction) then relaxed it for up to 12 steps, towards 0.12 eV/Å. Atoms tagged 0 stayed where the potentials put them, and those tagged 2 moved as one body. The undoped stacks' and crystalline oxides' values were calculated beforehand in the DFT code, with the same PAW files. A threshold shift is the vacuum step of a blank, which is the same stack with a layer of HfO₂, less this stack's.", "check_against_measurements": "This method missed its check: for six elements, differences between mean shifts were 0.32 V off, where 0.25 was allowed and predicting no change gives 0.44. That supports a large change's direction, and not its size. The other quantities are unchecked. No measured shift was compared for Ca. No measured shift was compared for Na.", "limits": "There is no silicon channel, gate metal or fixed charge, and the layer was put at the interface by hand. The potentials have no explicit long-range electrostatics. PET-MAD's energies favour large dipoles more than r²SCAN's do, so it probably exaggerates differences between layers. The slab's free faces can set its gap. The melt's height is fixed by an assumed volume for each oxide, which the added thickness mostly repeats.", "note": "This is one small glass. Its step scatters from glass to glass by 0.6 to 1.2 V, depending on the layer, so only the mean of many is a prediction. A state's shares are as the DFT code divides it among the atoms, and another division would give other shares.", "zero_of_the_shifts": "The blank only adds HfO₂ to HfO₂, which should shift nothing, yet its vacuum step lies 0.26 ± 0.05 V from that of the stack with no layer, for an unknown cause. So the zero of these shifts is unsure by about that much, and those from the blank were mostly more negative than the measured ones.", "threshold_shift_of_all_cells_V": {"mean": -1.185, "standard_error": 0.087, "cells": 128, "mean_from_the_stack_with_no_layer": -0.92}, "r2SCAN": {"vacuum_step_hafnia_less_silica_eV": -0.432, "slab_gap_eV": 3.621, "highest_filled_state_shares": {"O": 0.94, "Si": 0.02, "Hf": 0.03, "Na": 0.0, "Ca": 0.01}, "lowest_empty_state_shares": {"O": 0.39, "Si": 0.0, "Hf": 0.6, "Na": 0.0, "Ca": 0.0}, "threshold_shift_V": -1.213, "largest_force_left_eV_per_angstrom": 0.058, "dopants": {"Ca": {"effective_coordination_number": 5.09, "oxygen_bond_angstrom": 2.393, "share_of_its_oxygens_on_Si": 0.45, "share_of_its_oxygens_on_Hf": 0.75}, "Na": {"effective_coordination_number": 4.09, "oxygen_bond_angstrom": 2.502, "share_of_its_oxygens_on_Si": 0.67, "share_of_its_oxygens_on_Hf": 0.67}}, "Si_O_Si_bridges": 40, "oxygens_on_one_Si": 17, "O_O_bonds": 0}, "structure_from_the_learned_potentials": {"cell_angstrom": [10.5, 10.5, 28.0], "elements": "O O O O O O Si Si Si O O O Si O Si Si Si Si O O O O O Si O O O Si O O Si O O O Si O O O Si O O Si O O O O O Si Si O Si O O O O O Si O O Si O Si O Si Si Si O O Si O O O O Hf Hf O Hf Hf O O Hf O O O Hf O O O O O O O Hf O Hf O O O O O Hf Hf O O O Hf Hf Hf O Hf O Hf O O O Hf O Hf O O O O O Hf O O O O O Hf O O Hf O Hf O O O Hf O O Hf Hf O O O Na Na Ca O O Na Ca Na O Ca Ca O", "tags": "11001100000011010001100001110101101101101100000100001011100001010101011112222112122221212122212121222122211211112112121221211112221211111111221211111111111111", "positions_angstrom": [[1.345, 4.43, 10.263], [3.323, 5.679, 10.625], [2.245, 6.961, 5.86], [9.739, 0.756, 5.073], [0.806, 2.089, 11.306], [0.041, 9.026, 12.49], [4.377, 3.445, 6.641], [8.325, 4.834, 6.422], [2.793, 5.748, 6.788], [3.972, 4.904, 6.009], [1.731, 2.239, 8.712], [9.006, 8.667, 5.401], [7.638, 9.773, 15.481], [4.884, 9.298, 12.442], [6.05, 4.673, 8.65], [6.08, 7.469, 16.408], [5.438, 9.182, 6.478], [8.047, 7.608, 6.198], [8.058, 1.578, 6.844], [1.671, 1.831, 13.806], [4.296, 8.044, 10.214], [2.16, 9.079, 7.611], [0.265, 2.458, 6.65], [9.608, 6.411, 8.433], [4.755, 3.789, 8.202], [7.152, 4.007, 9.671], [1.299, 7.017, 11.283], [1.034, 8.61, 11.287], [3.973, 8.956, 5.802], [8.766, 3.894, 11.824], [6.451, 1.424, 6.722], [0.355, 5.567, 17.607], [8.767, 9.375, 14.416], [10.213, 9.863, 7.28], [8.693, 4.2, 10.252], [9.702, 3.098, 9.488], [1.187, 9.284, 5.203], [5.595, 6.09, 9.289], [2.045, 0.994, 15.141], [9.506, 5.06, 7.534], [9.141, 5.802, 9.886], [1.863, 5.41, 11.553], [5.422, 9.258, 8.121], [1.712, 4.614, 7.26], [3.032, 2.526, 6.528], [6.487, 8.022, 6.071], [5.645, 2.652, 6.01], [4.026, 6.569, 9.562], [9.346, 2.083, 5.984], [3.34, 6.514, 8.101], [2.411, 8.58, 6.075], [6.914, 4.845, 7.269], [4.441, 0.131, 10.185], [8.411, 7.38, 7.807], [2.407, 9.46, 11.472], [8.268, 7.738, 12.41], [0.815, 2.948, 9.96], [0.404, 7.352, 8.204], [8.251, 6.157, 5.485], [1.647, 2.975, 7.282], [6.047, 0.08, 5.918], [3.96, 9.373, 11.119], [5.942, 1.275, 8.255], [9.429, 8.22, 13.418], [10.173, 9.781, 5.66], [5.761, 10.447, 9.214], [8.738, 3.546, 5.5], [6.243, 10.092, 14.76], [0.667, 8.96, 8.224], [7.032, 10.071, 10.105], [4.656, 8.278, 16.743], [8.231, 0.396, 16.524], [5.96, 4.782, 19.361], [2.106, 4.581, 21.394], [9.103, 4.575, 21.4], [0.354, 0.44, 21.103], [0.36, 7.165, 22.496], [7.116, 6.536, 19.171], [5.311, 7.287, 19.143], [7.357, 5.69, 21.116], [0.529, 0.05, 18.074], [7.357, 0.441, 21.109], [5.609, 6.021, 22.927], [0.339, 3.162, 20.912], [3.856, 1.912, 22.495], [6.635, 6.192, 17.199], [2.104, 0.772, 22.913], [8.158, 3.369, 16.673], [5.603, 3.209, 22.88], [5.551, 9.893, 19.196], [2.114, 8.465, 22.859], [3.873, 8.414, 20.907], [0.35, 1.913, 22.495], [8.894, 7.312, 18.985], [3.864, 7.167, 22.495], [6.008, 6.017, 12.327], [9.11, 8.462, 22.873], [9.914, 6.962, 14.272], [2.11, 6.025, 22.919], [2.098, 3.211, 22.862], [5.61, 9.826, 21.391], [0.368, 7.242, 18.654], [9.106, 0.767, 22.92], [3.859, 0.441, 21.101], [5.614, 8.463, 22.87], [7.127, 3.418, 18.345], [7.438, 10.247, 18.422], [5.609, 4.576, 21.403], [0.089, 3.654, 15.045], [3.893, 8.593, 18.731], [2.079, 4.298, 19.325], [4.238, 3.395, 15.859], [5.601, 0.766, 22.918], [6.977, 1.547, 18.684], [2.459, 7.242, 18.764], [7.353, 1.913, 22.502], [0.614, 4.871, 12.632], [9.105, 9.826, 21.393], [5.142, 3.826, 14.178], [9.112, 6.019, 22.924], [3.864, 3.162, 20.914], [5.942, 7.194, 14.829], [3.861, 5.689, 21.11], [0.046, 2.956, 13.05], [9.069, 1.852, 13.928], [2.969, 1.903, 16.136], [3.339, 5.07, 16.057], [9.097, 3.21, 22.878], [7.352, 3.16, 20.917], [2.108, 9.831, 21.387], [9.27, 10.176, 19.184], [0.356, 5.687, 21.11], [4.428, 8.943, 14.434], [2.25, 10.103, 19.063], [0.259, 3.906, 18.7], [8.861, 4.456, 19.28], [0.364, 8.724, 17.422], [0.69, 0.627, 16.022], [4.613, 5.725, 13.608], [3.411, 7.34, 14.022], [0.354, 8.412, 20.91], [7.362, 7.167, 22.502], [9.505, 2.204, 15.851], [7.363, 8.411, 20.912], [2.968, 10.192, 14.812], [0.455, 9.275, 9.817], [8.943, 0.647, 9.318], [7.438, 0.414, 12.776], [6.668, 7.718, 10.979], [10.486, 2.118, 17.9], [2.946, 4.924, 12.796], [3.327, 2.65, 12.401], [1.242, 5.692, 14.838], [4.234, 1.683, 19.068], [7.236, 8.684, 16.724], [8.107, 5.637, 13.279], [3.86, 5.374, 18.416], [5.25, 3.269, 17.502]]}, "structure_after_r2SCAN": {"cell_angstrom": [10.5, 10.5, 28.0], "elements": "O O O O O O Si Si Si O O O Si O Si Si Si Si O O O O O Si O O O Si O O Si O O O Si O O O Si O O Si O O O O O Si Si O Si O O O O O Si O O Si O Si O Si Si Si O O Si O O O O Hf Hf O Hf Hf O O Hf O O O Hf O O O O O O O Hf O Hf O O O O O Hf Hf O O O Hf Hf Hf O Hf O Hf O O O Hf O Hf O O O O O Hf O O O O O Hf O O Hf O Hf O O O Hf O O Hf Hf O O O Na Na Ca O O Na Ca Na O Ca Ca O", "tags": "11001100000011010001100001110101101101101100000100001011100001010101011112222112122221212122212121222122211211112112121221211112221211111111221211111111111111", "positions_angstrom": [[1.336, 4.46, 10.191], [3.342, 5.664, 10.594], [2.245, 6.961, 5.86], [9.739, 0.756, 5.073], [0.797, 2.113, 11.247], [0.056, 9.035, 12.444], [4.377, 3.445, 6.641], [8.325, 4.834, 6.422], [2.793, 5.748, 6.788], [3.972, 4.904, 6.009], [1.731, 2.239, 8.712], [9.006, 8.667, 5.401], [7.581, 9.928, 15.261], [4.92, 9.345, 12.315], [6.05, 4.673, 8.65], [6.106, 7.616, 16.158], [5.438, 9.182, 6.478], [8.047, 7.608, 6.198], [8.058, 1.578, 6.844], [1.775, 2.007, 13.67], [4.257, 8.064, 10.156], [2.16, 9.079, 7.611], [0.265, 2.458, 6.65], [9.608, 6.411, 8.433], [4.755, 3.789, 8.202], [7.136, 4.002, 9.673], [1.345, 7.069, 11.157], [1.046, 8.644, 11.244], [3.973, 8.956, 5.802], [8.751, 3.925, 11.798], [6.451, 1.424, 6.722], [0.453, 5.843, 17.248], [8.679, 9.483, 14.187], [10.213, 9.863, 7.28], [8.679, 4.217, 10.232], [9.683, 3.12, 9.454], [1.187, 9.284, 5.203], [5.6, 6.105, 9.254], [2.074, 1.131, 14.991], [9.506, 5.06, 7.534], [9.127, 5.809, 9.872], [1.844, 5.454, 11.482], [5.422, 9.258, 8.121], [1.712, 4.614, 7.26], [3.032, 2.526, 6.528], [6.487, 8.022, 6.071], [5.645, 2.652, 6.01], [4.038, 6.575, 9.546], [9.346, 2.083, 5.984], [3.34, 6.514, 8.101], [2.411, 8.58, 6.075], [6.914, 4.845, 7.269], [4.41, 0.165, 10.11], [8.411, 7.38, 7.807], [2.404, 9.515, 11.429], [8.291, 7.73, 12.256], [0.797, 2.978, 9.915], [0.404, 7.352, 8.204], [8.251, 6.157, 5.485], [1.647, 2.975, 7.282], [6.047, 0.08, 5.918], [3.946, 9.405, 11.041], [5.942, 1.275, 8.255], [9.379, 8.263, 13.308], [10.173, 9.781, 5.66], [5.759, 10.458, 9.197], [8.738, 3.546, 5.5], [6.176, 10.262, 14.578], [0.667, 8.96, 8.224], [7.025, 10.102, 10.099], [4.658, 8.406, 16.454], [8.2, 0.572, 16.258], [6.016, 5.099, 19.049], [2.177, 4.915, 21.057], [9.174, 4.909, 21.063], [0.425, 0.774, 20.766], [0.43, 7.498, 22.159], [7.228, 6.836, 18.846], [5.454, 7.641, 18.803], [7.428, 6.024, 20.779], [0.579, 0.298, 17.854], [7.428, 0.775, 20.772], [5.679, 6.355, 22.59], [0.409, 3.495, 20.575], [3.926, 2.246, 22.158], [6.715, 6.338, 16.905], [2.175, 1.106, 22.576], [8.14, 3.62, 16.342], [5.674, 3.543, 22.543], [5.554, 10.257, 18.864], [2.185, 8.798, 22.522], [3.944, 8.748, 20.57], [0.421, 2.247, 22.158], [9.019, 7.57, 18.715], [3.935, 7.501, 22.158], [5.956, 6.063, 12.198], [9.181, 8.796, 22.536], [9.803, 7.04, 14.232], [2.181, 6.359, 22.582], [2.168, 3.545, 22.525], [5.68, 10.16, 21.054], [0.477, 7.484, 18.376], [9.177, 1.1, 22.583], [3.93, 0.775, 20.764], [5.685, 8.797, 22.533], [7.17, 3.726, 18.039], [7.463, 10.525, 18.172], [5.68, 4.91, 21.066], [0.13, 3.76, 14.921], [3.954, 8.885, 18.428], [2.134, 4.598, 18.982], [4.244, 3.494, 15.641], [5.672, 1.1, 22.581], [7.149, 1.851, 18.368], [2.562, 7.497, 18.497], [7.424, 2.247, 22.165], [0.549, 5.013, 12.512], [9.176, 10.16, 21.056], [5.213, 3.902, 14.006], [9.183, 6.353, 22.587], [3.934, 3.496, 20.577], [5.944, 7.325, 14.586], [3.932, 6.022, 20.774], [0.08, 3.076, 12.958], [9.101, 1.955, 13.763], [2.999, 1.985, 16.043], [3.444, 5.234, 15.749], [9.168, 3.544, 22.541], [7.422, 3.493, 20.58], [2.178, 10.164, 21.05], [9.314, 10.437, 18.893], [0.426, 6.021, 20.773], [4.376, 9.022, 14.273], [2.337, 10.391, 18.782], [0.319, 4.177, 18.365], [8.93, 4.776, 18.931], [0.472, 8.979, 17.179], [0.681, 0.808, 15.813], [4.55, 5.786, 13.478], [3.357, 7.436, 13.817], [0.424, 8.746, 20.573], [7.432, 7.5, 22.165], [9.47, 2.344, 15.677], [7.434, 8.745, 20.575], [2.943, 10.3, 14.655], [0.439, 9.315, 9.795], [9.017, 0.603, 9.428], [7.382, 0.559, 12.596], [6.646, 7.764, 10.908], [10.493, 2.356, 17.665], [2.886, 4.92, 12.732], [3.336, 2.688, 12.137], [1.182, 5.846, 14.754], [4.164, 1.945, 18.713], [7.221, 8.847, 16.508], [8.01, 5.686, 13.256], [3.948, 5.639, 18.093], [5.27, 3.49, 17.264]]}, "run_times": ["melt and quench of 2 cells with the learned potential PET-MAD, 64 runs (158 atoms): 2,185 to 5,118 s each on 4 vCPUs (AMD EPYC, Intel Xeon).", "r²SCAN relaxation, 128 runs (158 atoms): 114 to 1,376 s each on 16 vCPUs (AMD EPYC, Intel Xeon).", "HSE06 single point, 4 runs (158 atoms): 381 to 628 s each on 16 vCPUs (AMD EPYC)."]}